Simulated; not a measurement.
{"formula": "Zn3(PO4)2·H2O", "space_group": "P2_1/c", "property": "relaxed structure and formation energy", "method": {"name": "r²SCAN", "program": "dft", "known_error": "On oxides and halides in our tests, it missed measured formation enthalpies by 0.07 eV per atom and volumes by 1% on average. Its competing phases and elements may have used any of our builds. Put on one zero, their energies agreed within 0.13 meV per atom in nine of ten, but about one magnetic run in fifty ended in another state."}, "notes": ["A learned potential took the relaxation's first steps, and DFT finished it. No distortion of lower symmetry was looked for, except any that an order of spins or orbitals brings, so the crystal may be unstable against one.", "The hull is built from a list of measured and predicted phases of these elements, in the same method. Most of those were relaxed by a learned potential and then loosely by DFT, which in a few left the potential's cell as it was.", "A label such as Zn1 counts that element's sites, in the structure's order.", "The formation energy is relative to hcp Zn, H₂ molecules, black P (measured enthalpies usually start from red P or else from white P, which lies higher) and O₂ molecules.", "Our list of phases has no other structure of this formula, so none was compared.", "The gap in r²SCAN is typically 20 to 30% too narrow, by our tests."], "values": {"formation_energy_eV_per_atom": -1.938, "energy_above_hull_meV_per_atom": 0, "cohesive_energy_eV_per_atom": 4.53, "band_gap_eV": 4.13, "gap_is_direct": true, "least_direct_gap_eV": 4.13, "density_g_per_cm3": 3.81, "volume_Å3_per_atom": 11.02, "magnetic_order": "none", "dimensions_of_bonding": 3, "is_polar": false, "nearest_neighbours_Å": {"H–O": 0.98, "P–O": 1.51, "Zn–O": 1.88}, "neighbours": {"Zn1 and Zn2": "4 O at 1.88 to 2.05 Å [ZnO₄ tetrahedron, angles 92 to 121°]", "Zn3": "6 O (5 at 2.01 to 2.09 and 1 at 2.56 Å) [ZnO₆ octahedron, uneven bonds, angles 62 to 107°]", "H1 and H2": "1 O at 0.98 Å, facing 1 O at 1.79 to 1.80 Å (O–H···O 167 to 176°)", "P1 and P2": "4 O at 1.51 to 1.57 Å", "O1, O3, O5 and O8": "1 P at 1.55 to 1.57 Å and 2 Zn at 1.95 to 2.09 Å", "O2, O4 and O7": "1 P at 1.51 to 1.53 Å and 1 Zn at 1.88 to 2.01 Å (P–O–Zn 122 to 154°)", "O6": "1 P at 1.54 Å and 2 Zn at 1.88 and 2.56 Å", "O9": "2 H at 0.98 Å (108° apart) and 1 Zn at 2.09 Å"}, "shortest_distances_of_other_pairs_Å": {"Zn–Zn": 3.37}, "lowest_mixture_of_other_formulas": [{"formula": "Zn3(PO4)2", "space_group": "C2/c", "share_of_atoms": 0.609, "formation_energy_eV_per_atom": -2.133, "structure_is_from": "the Materials Project"}, {"formula": "Zn3(PO4)2·4H2O", "space_group": "P-1", "share_of_atoms": 0.391, "formation_energy_eV_per_atom": -1.624, "structure_is_by_analogy": true}], "energy_above_that_mixture_meV_per_atom": -3}, "measured": ["Measured on Zn3(PO4)2(H2O)1 (phase not stated): formation enthalpy -3211.7 kJ/mol (298 K)."], "structure": {"cell": {"a": 8.703, "b": 4.872, "c": 16.692, "beta": 94.96}, "sites": [["Zn", "4e", 0.0652, 0.2028, 0.3464], ["Zn", "4e", 0.1711, 0.2016, 0.5558], ["Zn", "4e", 0.4195, 0.0083, 0.8194], ["H", "4e", 0.4181, 0.715, 0.0662], ["H", "4e", 0.4311, 0.0468, 0.4071], ["P", "4e", 0.1834, 0.7072, 0.4444], ["P", "4e", 0.2632, 0.0075, 0.2172], ["O", "4e", 0.0365, 0.6475, 0.9031], ["O", "4e", 0.1157, 0.66, 0.7096], ["O", "4e", 0.1378, 0.1011, 0.9515], ["O", "4e", 0.2192, 0.6747, 0.0289], ["O", "4e", 0.242, 0.2322, 0.2826], ["O", "4e", 0.3046, 0.1545, 0.1403], ["O", "4e", 0.316, 0.7445, 0.3929], ["O", "4e", 0.4062, 0.6713, 0.7418], ["O", "4e", 0.4718, 0.232, 0.4174]], "relaxed_in": "r²SCAN", "before_relaxation": {"source": "a calculated one from the Materials Project", "space_group": "P2_1/c", "cell": {"a": 8.815, "b": 4.941, "c": 16.995, "beta": 95.19}, "sites": [["Zn", "4e", 0.0661, 0.2043, 0.3464], ["Zn", "4e", 0.17, 0.2017, 0.5554], ["Zn", "4e", 0.4199, 0.0096, 0.8195], ["H", "4e", 0.417, 0.7147, 0.0655], ["H", "4e", 0.4324, 0.0457, 0.407], ["P", "4e", 0.1852, 0.7092, 0.4442], ["P", "4e", 0.2618, 0.0089, 0.2168], ["O", "4e", 0.0383, 0.6453, 0.9035], ["O", "4e", 0.1153, 0.6581, 0.7094], ["O", "4e", 0.1387, 0.0969, 0.9516], ["O", "4e", 0.2226, 0.6722, 0.0278], ["O", "4e", 0.2411, 0.2325, 0.2818], ["O", "4e", 0.3024, 0.155, 0.1406], ["O", "4e", 0.317, 0.7448, 0.393], ["O", "4e", 0.4048, 0.668, 0.7415], ["O", "4e", 0.4732, 0.2307, 0.4169]]}}, "notes_on_the_results": {"notes": ["Through their 4 O, Zn1 and Zn2 each share corners with 3 Zn (Zn–O–Zn 116 to 145°) and 4 P. Through its 6 O, Zn3 shares an edge with 1 P, and corners with 4 Zn (Zn–O–Zn 119 to 145°) and 3 P. Through its 4 O, P1 shares corners with 6 Zn. Through its 4 O, P2 shares an edge with 1 Zn, and corners with 5 Zn.", "The relaxed crystal is itself among the listed phases, one from the Materials Project, and the Materials Project or the COD lists a sample in its space group.", "No moments survive from a start with parallel spins.", "The band gap is direct, at Γ."]}, "run_times": {"relaxation_and_ground_state": ["The learned potential PET-MAD, first guess at the structure, which DFT may not use (64 atoms): 31 s on 4 vCPUs (AMD EPYC).", "r²SCAN single point, 2 runs (64 atoms): 15 s (12 k-points, spin-polarised) and 22 s (70 k-points) on 16 vCPUs (AMD EPYC).", "r²SCAN relaxation (64 atoms, 12 k-points, 6 steps): 22 s on 16 vCPUs (AMD EPYC).", "r²SCAN single point with band energies, 2 runs (64 atoms, 12 k-points): 13 s (bands at 5 k-points) and 31 s (bands at 52 k-points) on 16 vCPUs (AMD EPYC).", "Together these used 30 vCPU-minutes."]}}